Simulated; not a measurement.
{"material": "amorphous Be₀.₇Y₀.₃O₁.₁₅ on GaN", "family": "amorphous insulators on GaN and silicon carbide", "design": {"channel": "GaN", "host": "Be", "guest": "Y", "share": 0.3, "nitrogen": 0}, "what": "one periodic stack of amorphous Be₀.₇Y₀.₃O₁.₁₅ and GaN(0001), with two interfaces", "formula": "Be42Ga120Y18H18N120O78", "method": "Quenched from the melt with the learned potential PET-MAD, and partly relaxed in r²SCAN with the channel's inner planes held. The barriers use this stack's line-up, HSE06 edges for the channel, and dielectric-dependent PBE0 edges for the vibrating glass. The channel is two mirrored halves, whose backs are capped with hydrogen and face each other across a gap.", "check_against_measurements": {"summary": "Barriers for holes were compared with 18 photoemission values from three groups, mostly of simple oxides on GaN. A change of insulator within one group's values was 0.63 eV off, against 1.03 eV for predicting no change, but among the metal oxides alone it was hardly better than predicting no change. Barriers for electrons failed the same check (1.6 eV off, no better than no change), and oxynitrides, the interface's own dipole and the other properties are unchecked.", "properties": {"barrier for holes": {"bar": "missed, with an error in a change of 0.63 eV, where 0.5 was allowed and predicting no change gives 1.03", "least_change_taken_as_resolved": "0.65 eV"}}, "failed": {"barrier for electrons": "an error in a change of 1.63 eV, against a bar of 0.50 and 1.60 for predicting no change"}}, "known_limit": "Against 12 measured cases on GaN and SiC, ten of this method's conduction edges were within about 0.8 eV, as often high as low. MgO's was about 3 eV too low, and that of an oxide of Al and Ti 1.5 eV too high. So a change in the barrier for electrons between insulators was no better than predicting none.", "caveats": ["By our own rule, a cell is partly crystallised if its cations' strongest Bragg peak is over half a perfect crystal's. Glassy ones have 0.15 to 0.4 of it, and some lie between.", "The hybrid's gaps of these glasses can miss those of real films by about 2 eV either way. Silica's is 9.9 eV against a measured 8.9 (Afanas'ev and Stesmans, 2000), and MgO's barriers on GaN are 2.3 eV for holes and 0.1 for electrons, against a measured 1.2 and 2.8 (Supardan and colleagues, 2019)."], "quench_ps": 13.8, "partly_crystallised": false, "strongest_bragg_peak_of_the_cations": 0.225, "barriers_ev": {"electrons": 2.051, "holes": 1.736}, "r2scan_gap_at_one_k_point_ev": 2.287, "largest_force_left_ev_angstrom": 0.045, "structure_from_learned_potential": {"lattice_angstrom": [[9.567, 5.524, 0.0], [-9.567, 5.524, 0.0], [0.0, 0.0, 44.733]], "sites_fractional": [["Ga", 0.0056, 0.501, 0.6267], ["Ga", 0.1751, 0.8379, 0.6279], ["Ga", 0.0011, 0.0008, 0.6282], ["Ga", 0.1781, 0.3373, 0.6291], ["Ga", 0.3426, 0.6698, 0.6239], ["Ga", 0.3467, 0.1681, 0.6306], ["Ga", 0.5064, 0.5012, 0.6264], ["Ga", 0.6713, 0.8349, 0.6274], ["Ga", 0.5029, 0.9971, 0.6262], ["Ga", 0.6791, 0.3392, 0.6273], ["Ga", 0.8433, 0.6725, 0.6259], ["Ga", 0.8361, 0.1655, 0.6294], ["N", 0.1713, 0.669, 0.6131], ["N", 0.3394, 0.0018, 0.6126], ["N", 0.1749, 0.1673, 0.6159], ["N", 0.34, 0.5005, 0.6117], ["N", 0.5087, 0.8367, 0.6111], ["N", 0.5089, 0.3343, 0.6135], ["N", 0.673, 0.6695, 0.6132], ["N", 0.8368, 0.0019, 0.6128], ["N", 0.6709, 0.168, 0.6139], ["N", 0.8417, 0.5048, 0.6122], ["N", 0.0095, 0.8392, 0.6128], ["N", 0.0059, 0.3315, 0.6144], ["Ga", 0.1667, 0.6674, 0.5692], ["Ga", 0.3339, 0.0006, 0.5694], ["Ga", 0.1682, 0.1666, 0.5708], ["Ga", 0.3338, 0.4992, 0.5687], ["Ga", 0.5017, 0.8344, 0.5683], ["Ga", 0.5006, 0.3325, 0.5697], ["Ga", 0.6672, 0.6673, 0.5693], ["Ga", 0.8337, 0.0005, 0.5695], ["Ga", 0.6675, 0.1668, 0.5697], ["Ga", 0.8342, 0.5004, 0.5688], ["Ga", 0.0018, 0.8348, 0.5693], ["Ga", 0.0007, 0.3322, 0.5701], ["N", 0.0, 0.5, 0.5549], ["N", 0.1667, 0.8333, 0.5549], ["N", 0.0, 0.0, 0.5549], ["N", 0.1667, 0.3333, 0.5549], ["N", 0.3333, 0.6667, 0.5549], ["N", 0.3333, 0.1667, 0.5549], ["N", 0.5, 0.5, 0.5549], ["N", 0.6667, 0.8333, 0.5549], ["N", 0.5, 0.0, 0.5549], ["N", 0.6667, 0.3333, 0.5549], ["N", 0.8333, 0.6667, 0.5549], ["N", 0.8333, 0.1667, 0.5549], ["Ga", 0.0, 0.5, 0.5111], ["Ga", 0.1667, 0.8333, 0.5111], ["Ga", 0.0, 0.0, 0.5111], ["Ga", 0.1667, 0.3333, 0.5111], ["Ga", 0.3333, 0.6667, 0.5111], ["Ga", 0.3333, 0.1667, 0.5111], ["Ga", 0.5, 0.5, 0.5111], ["Ga", 0.6667, 0.8333, 0.5111], ["Ga", 0.5, 0.0, 0.5111], ["Ga", 0.6667, 0.3333, 0.5111], ["Ga", 0.8333, 0.6667, 0.5111], ["Ga", 0.8333, 0.1667, 0.5111], ["N", 0.1667, 0.6667, 0.4968], ["N", 0.3333, 1.0, 0.4968], ["N", 0.1667, 0.1667, 0.4968], ["N", 0.3333, 0.5, 0.4968], ["N", 0.5, 0.8333, 0.4968], ["N", 0.5, 0.3333, 0.4968], ["N", 0.6667, 0.6667, 0.4968], ["N", 0.8333, 1.0, 0.4968], ["N", 0.6667, 0.1667, 0.4968], ["N", 0.8333, 0.5, 0.4968], ["N", 0.0, 0.8333, 0.4968], ["N", 1.0, 0.3333, 0.4968], ["Ga", 0.1667, 0.6667, 0.453], ["Ga", 0.3333, 1.0, 0.453], ["Ga", 0.1667, 0.1667, 0.453], ["Ga", 0.3333, 0.5, 0.453], ["Ga", 0.5, 0.8333, 0.453], ["Ga", 0.5, 0.3333, 0.453], ["Ga", 0.6667, 0.6667, 0.453], ["Ga", 0.8333, 1.0, 0.453], ["Ga", 0.6667, 0.1667, 0.453], ["Ga", 0.8333, 0.5, 0.453], ["Ga", 0.0, 0.8333, 0.453], ["Ga", 1.0, 0.3333, 0.453], ["N", 0.0, 0.5, 0.4387], ["N", 0.1667, 0.8333, 0.4387], ["N", 0.0, 0.0, 0.4387], ["N", 0.1667, 0.3333, 0.4387], ["N", 0.3333, 0.6667, 0.4387], ["N", 0.3333, 0.1667, 0.4387], ["N", 0.5, 0.5, 0.4387], ["N", 0.6667, 0.8333, 0.4387], ["N", 0.5, 0.0, 0.4387], ["N", 0.6667, 0.3333, 0.4387], ["N", 0.8333, 0.6667, 0.4387], ["N", 0.8333, 0.1667, 0.4387], ["Ga", 0.0, 0.5, 0.395], ["Ga", 0.1667, 0.8333, 0.395], ["Ga", 0.0, 0.0, 0.395], ["Ga", 0.1667, 0.3333, 0.395], ["Ga", 0.3333, 0.6667, 0.395], ["Ga", 0.3333, 0.1667, 0.395], ["Ga", 0.5, 0.5, 0.395], ["Ga", 0.6667, 0.8333, 0.395], ["Ga", 0.5, 0.0, 0.395], ["Ga", 0.6667, 0.3333, 0.395], ["Ga", 0.8333, 0.6667, 0.395], ["Ga", 0.8333, 0.1667, 0.395], ["N", 0.1667, 0.6667, 0.3807], ["N", 0.3333, 1.0, 0.3807], ["N", 0.1667, 0.1667, 0.3807], ["N", 0.3333, 0.5, 0.3807], ["N", 0.5, 0.8333, 0.3807], ["N", 0.5, 0.3333, 0.3807], ["N", 0.6667, 0.6667, 0.3807], ["N", 0.8333, 1.0, 0.3807], ["N", 0.6667, 0.1667, 0.3807], ["N", 0.8333, 0.5, 0.3807], ["N", 0.0, 0.8333, 0.3807], ["N", 1.0, 0.3333, 0.3807], ["H", 0.3333, 1.0, 0.3579], ["H", 0.1667, 0.1667, 0.3579], ["H", 0.3333, 0.5, 0.3579], ["H", 0.5, 0.8333, 0.3579], ["H", 0.6667, 0.6667, 0.3579], ["H", 0.6667, 0.1667, 0.3579], ["H", 0.8333, 0.5, 0.3579], ["H", 0.0, 0.8333, 0.3579], ["H", 1.0, 0.3333, 0.3579], ["Ga", 0.9986, 0.5004, 0.9973], ["Ga", 0.1515, 0.8294, 0.999], ["Ga", 0.9952, 0.9996, 0.0002], ["Ga", 0.1619, 0.3295, 0.9975], ["Ga", 0.3301, 0.6643, 0.0021], ["Ga", 0.3241, 0.1587, 0.9997], ["Ga", 0.497, 0.4972, 0.0029], ["Ga", 0.6599, 0.8306, 0.9998], ["Ga", 0.4857, 0.9904, 0.0006], ["Ga", 0.6648, 0.3303, 0.9993], ["Ga", 0.8245, 0.665, 0.0017], ["Ga", 0.831, 0.1614, 0.001], ["N", 0.162, 0.6673, 0.0137], ["N", 0.3211, 0.9931, 0.0147], ["N", 0.1621, 0.1665, 0.0142], ["N", 0.3272, 0.4936, 0.015], ["N", 0.4953, 0.8302, 0.0151], ["N", 0.495, 0.3269, 0.0135], ["N", 0.6593, 0.6644, 0.0159], ["N", 0.8277, 0.9942, 0.015], ["N", 0.6606, 0.1605, 0.0136], ["N", 0.8316, 0.4982, 0.0134], ["N", 0.9908, 0.8325, 0.0152], ["N", 0.998, 0.3333, 0.0127], ["Ga", 0.1656, 0.6671, 0.0576], ["Ga", 0.3314, 0.9989, 0.058], ["Ga", 0.1663, 0.1673, 0.0577], ["Ga", 0.332, 0.4985, 0.0583], ["Ga", 0.5001, 0.8332, 0.0584], ["Ga", 0.4995, 0.3319, 0.0578], ["Ga", 0.6662, 0.6671, 0.0588], ["Ga", 0.8328, 0.9988, 0.0582], ["Ga", 0.6659, 0.1658, 0.0576], ["Ga", 0.8337, 0.4996, 0.0575], ["Ga", 0.9995, 0.8338, 0.0583], ["Ga", 0.0007, 0.3341, 0.0572], ["N", 0.0, 0.5, 0.0724], ["N", 0.1667, 0.8333, 0.0724], ["N", 0.0, 0.0, 0.0724], ["N", 0.1667, 0.3333, 0.0724], ["N", 0.3333, 0.6667, 0.0724], ["N", 0.3333, 0.1667, 0.0724], ["N", 0.5, 0.5, 0.0724], ["N", 0.6667, 0.8333, 0.0724], ["N", 0.5, 0.0, 0.0724], ["N", 0.6667, 0.3333, 0.0724], ["N", 0.8333, 0.6667, 0.0724], ["N", 0.8333, 0.1667, 0.0724], ["Ga", 0.0, 0.5, 0.1161], ["Ga", 0.1667, 0.8333, 0.1161], ["Ga", 0.0, 0.0, 0.1161], ["Ga", 0.1667, 0.3333, 0.1161], ["Ga", 0.3333, 0.6667, 0.1161], ["Ga", 0.3333, 0.1667, 0.1161], ["Ga", 0.5, 0.5, 0.1161], ["Ga", 0.6667, 0.8333, 0.1161], ["Ga", 0.5, 0.0, 0.1161], ["Ga", 0.6667, 0.3333, 0.1161], ["Ga", 0.8333, 0.6667, 0.1161], ["Ga", 0.8333, 0.1667, 0.1161], ["N", 0.1667, 0.6667, 0.1304], ["N", 0.3333, 1.0, 0.1304], ["N", 0.1667, 0.1667, 0.1304], ["N", 0.3333, 0.5, 0.1304], ["N", 0.5, 0.8333, 0.1304], ["N", 0.5, 0.3333, 0.1304], ["N", 0.6667, 0.6667, 0.1304], ["N", 0.8333, 1.0, 0.1304], ["N", 0.6667, 0.1667, 0.1304], ["N", 0.8333, 0.5, 0.1304], ["N", 0.0, 0.8333, 0.1304], ["N", 1.0, 0.3333, 0.1304], ["Ga", 0.1667, 0.6667, 0.1742], ["Ga", 0.3333, 1.0, 0.1742], ["Ga", 0.1667, 0.1667, 0.1742], ["Ga", 0.3333, 0.5, 0.1742], ["Ga", 0.5, 0.8333, 0.1742], ["Ga", 0.5, 0.3333, 0.1742], ["Ga", 0.6667, 0.6667, 0.1742], ["Ga", 0.8333, 1.0, 0.1742], ["Ga", 0.6667, 0.1667, 0.1742], ["Ga", 0.8333, 0.5, 0.1742], ["Ga", 0.0, 0.8333, 0.1742], ["Ga", 1.0, 0.3333, 0.1742], ["N", 0.0, 0.5, 0.1885], ["N", 0.1667, 0.8333, 0.1885], ["N", 0.0, 0.0, 0.1885], ["N", 0.1667, 0.3333, 0.1885], ["N", 0.3333, 0.6667, 0.1885], ["N", 0.3333, 0.1667, 0.1885], ["N", 0.5, 0.5, 0.1885], ["N", 0.6667, 0.8333, 0.1885], ["N", 0.5, 0.0, 0.1885], ["N", 0.6667, 0.3333, 0.1885], ["N", 0.8333, 0.6667, 0.1885], ["N", 0.8333, 0.1667, 0.1885], ["Ga", 0.0, 0.5, 0.2322], ["Ga", 0.1667, 0.8333, 0.2322], ["Ga", 0.0, 0.0, 0.2322], ["Ga", 0.1667, 0.3333, 0.2322], ["Ga", 0.3333, 0.6667, 0.2322], ["Ga", 0.3333, 0.1667, 0.2322], ["Ga", 0.5, 0.5, 0.2322], ["Ga", 0.6667, 0.8333, 0.2322], ["Ga", 0.5, 0.0, 0.2322], ["Ga", 0.6667, 0.3333, 0.2322], ["Ga", 0.8333, 0.6667, 0.2322], ["Ga", 0.8333, 0.1667, 0.2322], ["N", 0.1667, 0.6667, 0.2465], ["N", 0.3333, 1.0, 0.2465], ["N", 0.1667, 0.1667, 0.2465], ["N", 0.3333, 0.5, 0.2465], ["N", 0.5, 0.8333, 0.2465], ["N", 0.5, 0.3333, 0.2465], ["N", 0.6667, 0.6667, 0.2465], ["N", 0.8333, 1.0, 0.2465], ["N", 0.6667, 0.1667, 0.2465], ["N", 0.8333, 0.5, 0.2465], ["N", 0.0, 0.8333, 0.2465], ["N", 1.0, 0.3333, 0.2465], ["H", 0.3333, 1.0, 0.2694], ["H", 0.1667, 0.1667, 0.2694], ["H", 0.3333, 0.5, 0.2694], ["H", 0.5, 0.8333, 0.2694], ["H", 0.6667, 0.6667, 0.2694], ["H", 0.6667, 0.1667, 0.2694], ["H", 0.8333, 0.5, 0.2694], ["H", 0.0, 0.8333, 0.2694], ["H", 1.0, 0.3333, 0.2694], ["Be", 0.2702, 0.4848, 0.8617], ["O", 0.5999, 0.322, 0.7211], ["O", 0.1474, 0.0182, 0.9102], ["O", 0.0212, 0.8309, 0.7119], ["Y", 0.1504, 0.0562, 0.8185], ["Be", 0.372, 0.4263, 0.6831], ["O", 0.026, 0.5261, 0.956], ["O", 0.1624, 0.2542, 0.8009], ["Be", 0.8784, 0.3997, 0.6852], ["O", 0.2878, 0.2855, 0.9081], ["Be", 0.4196, 0.6674, 0.8045], ["O", 0.5842, 0.3371, 0.8251], ["Be", 0.1832, 0.619, 0.9465], ["O", 0.1269, 0.4082, 0.8434], ["O", 0.1856, 0.211, 0.7424], ["O", 0.8291, 0.134, 0.9605], ["Y", 0.915, 0.6543, 0.8412], ["O", 0.1116, 0.1406, 0.862], ["O", 0.9452, 0.9647, 0.6685], ["O", 0.802, 0.6745, 0.9611], ["Be", 0.5429, 0.8969, 0.8058], ["Y", 0.6484, 0.1295, 0.9384], ["Be", 0.7367, 0.0457, 0.8447], ["Be", 0.1685, 0.3059, 0.9205], ["Y", 0.6007, 0.2547, 0.8679], ["O", 0.8553, 0.5563, 0.7972], ["Y", 0.9505, 0.9275, 0.884], ["O", 0.9125, 0.7082, 0.9103], ["O", 0.3409, 0.1322, 0.8612], ["O", 0.3135, 0.6326, 0.8741], ["O", 0.4942, 0.5137, 0.9603], ["O", 0.5252, 0.8438, 0.9006], ["O", 0.8126, 0.1371, 0.6706], ["O", 0.2274, 0.7676, 0.7761], ["O", 0.6583, 0.8544, 0.6691], ["Be", 0.6536, 0.8142, 0.7049], ["O", 0.4884, 0.1448, 0.9105], ["O", 0.7637, 0.6996, 0.865], ["Be", 0.4154, 0.0587, 0.7981], ["O", 0.6857, 0.9164, 0.8225], ["Y", 0.6286, 0.1598, 0.6952], ["O", 0.3937, 0.4624, 0.8596], ["O", 0.1988, 0.8718, 0.669], ["O", 0.1315, 0.427, 0.7346], ["O", 0.7956, 0.9637, 0.7162], ["Y", 0.2911, 0.9404, 0.9269], ["Be", 0.0712, 0.5189, 0.8487], ["O", 0.6748, 0.4548, 0.8993], ["O", 0.3095, 0.5171, 0.7946], ["Y", 0.5203, 0.6119, 0.7517], ["Y", 0.8938, 0.8648, 0.744], ["Be", 0.3215, 0.9887, 0.8532], ["O", 0.3739, 0.4378, 0.7185], ["O", 0.6821, 0.6979, 0.718], ["O", 0.3123, 0.621, 0.9618], ["O", 0.5314, 0.0247, 0.7896], ["O", 0.8597, 0.3647, 0.7196], ["Be", 0.1385, 0.8059, 0.6999], ["O", 0.7453, 0.7294, 0.7789], ["Y", 0.5553, 0.682, 0.8661], ["Y", 0.3751, 0.2068, 0.732], ["O", 0.2968, 0.9544, 0.819], ["Be", 0.0716, 0.1577, 0.7687], ["O", 0.3847, 0.021, 0.7169], ["O", 0.702, 0.2998, 0.7741], ["O", 0.4978, 0.782, 0.7138], ["Y", 0.4226, 0.4026, 0.8156], ["O", 0.0126, 0.4921, 0.6682], ["Be", 0.652, 0.6663, 0.9495], ["Be", 0.8792, 0.0422, 0.9447], ["Be", 0.15, 0.0736, 0.943], ["O", 0.3884, 0.1548, 0.6703], ["Be", 0.3499, 0.0003, 0.6801], ["O", 0.0461, 0.286, 0.8998], ["O", 0.6486, 0.8059, 0.9591], ["O", 0.4827, 0.9673, 0.6684], ["Be", 0.2375, 0.1601, 0.8838], ["Y", 0.2013, 0.5475, 0.6923], ["O", 0.3701, 0.6872, 0.6641], ["Be", 0.9537, 0.8357, 0.6808], ["Be", 0.253, 0.7891, 0.8098], ["O", 0.1464, 0.673, 0.835], ["O", 0.8787, 0.1453, 0.8594], ["O", 0.6102, 0.06, 0.8572], ["O", 0.0073, 0.0348, 0.9586], ["Y", 0.4078, 0.868, 0.7446], ["O", 0.0274, 0.9997, 0.7781], ["O", 0.5724, 0.4578, 0.7751], ["Y", 0.8867, 0.4832, 0.9142], ["Be", 0.3429, 0.5014, 0.9569], ["Be", 0.9468, 0.7488, 0.9441], ["O", 0.2262, 0.3752, 0.6694], ["O", 0.7349, 0.3612, 0.6683], ["Be", 0.6445, 0.1392, 0.7688], ["Be", 0.2946, 0.7387, 0.8522], ["Be", 0.8027, 0.0796, 0.7371], ["O", 0.3981, 0.7814, 0.8237], ["O", 0.8121, 0.5564, 0.7428], ["Be", 0.2193, 0.3539, 0.7324], ["O", 0.9759, 0.415, 0.7793], ["Be", 0.8427, 0.4126, 0.7893], ["Be", 0.4928, 0.8227, 0.6778], ["O", 0.0997, 0.8262, 0.9588], ["O", 0.6419, 0.6798, 0.9139], ["Be", 0.7441, 0.6297, 0.8979], ["O", 0.032, 0.8735, 0.8452], ["Y", 0.6956, 0.5294, 0.6951], ["O", 0.1891, 0.7171, 0.7169], ["O", 0.521, 0.7834, 0.7779], ["Be", 0.9839, 0.3302, 0.7505], ["O", 0.5122, 0.485, 0.6676], ["O", 0.4128, 0.1815, 0.7821], ["O", 0.299, 0.1357, 0.9585], ["O", 0.807, 0.9697, 0.915], ["O", 0.8634, 0.6872, 0.667], ["Be", 0.8226, 0.0008, 0.6798], ["Be", 0.5757, 0.319, 0.7893], ["Be", 0.6684, 0.7793, 0.8025], ["O", 0.6609, 0.0798, 0.7392], ["Be", 0.8872, 0.2175, 0.8904], ["Be", 0.352, 0.737, 0.9007], ["O", 0.3451, 0.8845, 0.8735], ["Be", 0.6593, 0.8362, 0.923], ["Y", 0.4822, 0.3278, 0.9309], ["O", 0.2049, 0.3557, 0.9556], ["O", 0.9322, 0.1712, 0.7559], ["Y", 0.0432, 0.6099, 0.7542], ["Be", 0.745, 0.5773, 0.7748], ["Be", 0.7443, 0.3856, 0.7389], ["Be", 0.17, 0.3947, 0.8075], ["O", 0.2322, 0.7192, 0.9204], ["O", 0.9425, 0.4963, 0.8664], ["O", 0.6614, 0.3192, 0.9581], ["O", 0.4559, 0.9712, 0.9602], ["O", 0.7826, 0.2594, 0.9017], ["Be", 0.047, 0.2377, 0.8629], ["O", 0.5479, 0.6436, 0.818], ["Be", 0.5083, 0.9433, 0.8769]]}, "structure_after_r2scan": {"lattice_angstrom": [[9.567, 5.524, 0.0], [-9.567, 5.524, 0.0], [0.0, 0.0, 44.733]], "sites_fractional": [["Ga", 0.0055, 0.5023, 0.6257], ["Ga", 0.1747, 0.839, 0.6278], ["Ga", 0.0003, 0.0018, 0.6281], ["Ga", 0.1772, 0.3384, 0.6288], ["Ga", 0.3417, 0.6706, 0.6245], ["Ga", 0.3461, 0.1687, 0.6306], ["Ga", 0.5054, 0.5017, 0.6263], ["Ga", 0.6707, 0.8362, 0.6277], ["Ga", 0.5027, 0.9982, 0.6262], ["Ga", 0.6774, 0.3402, 0.6264], ["Ga", 0.8421, 0.6727, 0.6257], ["Ga", 0.8359, 0.1669, 0.6293], ["N", 0.1718, 0.6708, 0.6129], ["N", 0.3392, 0.0027, 0.6125], ["N", 0.1744, 0.168, 0.6159], ["N", 0.3398, 0.5021, 0.6118], ["N", 0.5079, 0.8372, 0.6114], ["N", 0.5073, 0.3351, 0.6132], ["N", 0.6722, 0.6706, 0.6133], ["N", 0.836, 0.0027, 0.6127], ["N", 0.6707, 0.1689, 0.6137], ["N", 0.8413, 0.5059, 0.6117], ["N", 0.0088, 0.8399, 0.6129], ["N", 0.0055, 0.3323, 0.6141], ["Ga", 0.1671, 0.6678, 0.5692], ["Ga", 0.3339, 0.0007, 0.5694], ["Ga", 0.1682, 0.1668, 0.5708], ["Ga", 0.3338, 0.4997, 0.5688], ["Ga", 0.5016, 0.8344, 0.5685], ["Ga", 0.5003, 0.3327, 0.5696], ["Ga", 0.667, 0.6676, 0.5694], ["Ga", 0.8335, 0.0005, 0.5695], ["Ga", 0.6674, 0.1667, 0.5697], ["Ga", 0.8342, 0.5008, 0.5686], ["Ga", 0.0018, 0.8349, 0.5694], ["Ga", 0.0006, 0.3322, 0.57], ["N", 0.0, 0.5, 0.5549], ["N", 0.1667, 0.8333, 0.5549], ["N", 0.0, 0.0, 0.5549], ["N", 0.1667, 0.3333, 0.5549], ["N", 0.3333, 0.6667, 0.5549], ["N", 0.3333, 0.1667, 0.5549], ["N", 0.5, 0.5, 0.5549], ["N", 0.6667, 0.8333, 0.5549], ["N", 0.5, 0.0, 0.5549], ["N", 0.6667, 0.3333, 0.5549], ["N", 0.8333, 0.6667, 0.5549], ["N", 0.8333, 0.1667, 0.5549], ["Ga", 0.0, 0.5, 0.5111], ["Ga", 0.1667, 0.8333, 0.5111], ["Ga", 0.0, 0.0, 0.5111], ["Ga", 0.1667, 0.3333, 0.5111], ["Ga", 0.3333, 0.6667, 0.5111], ["Ga", 0.3333, 0.1667, 0.5111], ["Ga", 0.5, 0.5, 0.5111], ["Ga", 0.6667, 0.8333, 0.5111], ["Ga", 0.5, 0.0, 0.5111], ["Ga", 0.6667, 0.3333, 0.5111], ["Ga", 0.8333, 0.6667, 0.5111], ["Ga", 0.8333, 0.1667, 0.5111], ["N", 0.1667, 0.6667, 0.4968], ["N", 0.3333, 1.0, 0.4968], ["N", 0.1667, 0.1667, 0.4968], ["N", 0.3333, 0.5, 0.4968], ["N", 0.5, 0.8333, 0.4968], ["N", 0.5, 0.3333, 0.4968], ["N", 0.6667, 0.6667, 0.4968], ["N", 0.8333, 1.0, 0.4968], ["N", 0.6667, 0.1667, 0.4968], ["N", 0.8333, 0.5, 0.4968], ["N", 0.0, 0.8333, 0.4968], ["N", 1.0, 0.3333, 0.4968], ["Ga", 0.1667, 0.6667, 0.453], ["Ga", 0.3333, 1.0, 0.453], ["Ga", 0.1667, 0.1667, 0.453], ["Ga", 0.3333, 0.5, 0.453], ["Ga", 0.5, 0.8333, 0.453], ["Ga", 0.5, 0.3333, 0.453], ["Ga", 0.6667, 0.6667, 0.453], ["Ga", 0.8333, 1.0, 0.453], ["Ga", 0.6667, 0.1667, 0.453], ["Ga", 0.8333, 0.5, 0.453], ["Ga", 0.0, 0.8333, 0.453], ["Ga", 1.0, 0.3333, 0.453], ["N", 0.0, 0.5, 0.4387], ["N", 0.1667, 0.8333, 0.4387], ["N", 0.0, 0.0, 0.4387], ["N", 0.1667, 0.3333, 0.4387], ["N", 0.3333, 0.6667, 0.4387], ["N", 0.3333, 0.1667, 0.4387], ["N", 0.5, 0.5, 0.4387], ["N", 0.6667, 0.8333, 0.4387], ["N", 0.5, 0.0, 0.4387], ["N", 0.6667, 0.3333, 0.4387], ["N", 0.8333, 0.6667, 0.4387], ["N", 0.8333, 0.1667, 0.4387], ["Ga", 0.0, 0.5, 0.395], ["Ga", 0.1667, 0.8333, 0.395], ["Ga", 0.0, 0.0, 0.395], ["Ga", 0.1667, 0.3333, 0.395], ["Ga", 0.3333, 0.6667, 0.395], ["Ga", 0.3333, 0.1667, 0.395], ["Ga", 0.5, 0.5, 0.395], ["Ga", 0.6667, 0.8333, 0.395], ["Ga", 0.5, 0.0, 0.395], ["Ga", 0.6667, 0.3333, 0.395], ["Ga", 0.8333, 0.6667, 0.395], ["Ga", 0.8333, 0.1667, 0.395], ["N", 0.1667, 0.6667, 0.3807], ["N", 0.3333, 1.0, 0.3807], ["N", 0.1667, 0.1667, 0.3807], ["N", 0.3333, 0.5, 0.3807], ["N", 0.5, 0.8333, 0.3807], ["N", 0.5, 0.3333, 0.3807], ["N", 0.6667, 0.6667, 0.3807], ["N", 0.8333, 1.0, 0.3807], ["N", 0.6667, 0.1667, 0.3807], ["N", 0.8333, 0.5, 0.3807], ["N", 0.0, 0.8333, 0.3807], ["N", 1.0, 0.3333, 0.3807], ["H", 0.3333, 1.0, 0.3579], ["H", 0.1667, 0.1667, 0.3579], ["H", 0.3333, 0.5, 0.3579], ["H", 0.5, 0.8333, 0.3579], ["H", 0.6667, 0.6667, 0.3579], ["H", 0.6667, 0.1667, 0.3579], ["H", 0.8333, 0.5, 0.3579], ["H", 0.0, 0.8333, 0.3579], ["H", 1.0, 0.3333, 0.3579], ["Ga", 0.998, 0.5007, 0.9973], ["Ga", 0.1507, 0.83, 0.9989], ["Ga", 0.9946, 0.0004, 0.0], ["Ga", 0.1613, 0.3298, 0.9977], ["Ga", 0.3296, 0.6653, 0.002], ["Ga", 0.3231, 0.1586, 0.9996], ["Ga", 0.4966, 0.4979, 0.0029], ["Ga", 0.6597, 0.8313, 0.9999], ["Ga", 0.4851, 0.9909, 0.0004], ["Ga", 0.6647, 0.3308, 0.999], ["Ga", 0.8244, 0.6654, 0.0017], ["Ga", 0.8301, 0.1616, 0.0009], ["N", 0.1614, 0.6678, 0.0136], ["N", 0.3206, 0.9934, 0.0146], ["N", 0.1615, 0.1668, 0.0141], ["N", 0.3268, 0.4945, 0.0149], ["N", 0.4951, 0.8309, 0.015], ["N", 0.4946, 0.3274, 0.0132], ["N", 0.6592, 0.6649, 0.0159], ["N", 0.8277, 0.9949, 0.015], ["N", 0.6599, 0.161, 0.0135], ["N", 0.8311, 0.4986, 0.0133], ["N", 0.9904, 0.8333, 0.0152], ["N", 0.9974, 0.3336, 0.0127], ["Ga", 0.1655, 0.6672, 0.0575], ["Ga", 0.3313, 0.9988, 0.0579], ["Ga", 0.1661, 0.1673, 0.0577], ["Ga", 0.3319, 0.4987, 0.0583], ["Ga", 0.5, 0.8333, 0.0583], ["Ga", 0.4993, 0.3319, 0.0577], ["Ga", 0.6662, 0.6672, 0.0588], ["Ga", 0.8328, 0.9989, 0.0582], ["Ga", 0.6657, 0.1658, 0.0575], ["Ga", 0.8336, 0.4997, 0.0574], ["Ga", 0.9993, 0.834, 0.0582], ["Ga", 0.0006, 0.3341, 0.0572], ["N", 0.0, 0.5, 0.0724], ["N", 0.1667, 0.8333, 0.0724], ["N", 0.0, 0.0, 0.0724], ["N", 0.1667, 0.3333, 0.0724], ["N", 0.3333, 0.6667, 0.0724], ["N", 0.3333, 0.1667, 0.0724], ["N", 0.5, 0.5, 0.0724], ["N", 0.6667, 0.8333, 0.0724], ["N", 0.5, 0.0, 0.0724], ["N", 0.6667, 0.3333, 0.0724], ["N", 0.8333, 0.6667, 0.0724], ["N", 0.8333, 0.1667, 0.0724], ["Ga", 0.0, 0.5, 0.1161], ["Ga", 0.1667, 0.8333, 0.1161], ["Ga", 0.0, 0.0, 0.1161], ["Ga", 0.1667, 0.3333, 0.1161], ["Ga", 0.3333, 0.6667, 0.1161], ["Ga", 0.3333, 0.1667, 0.1161], ["Ga", 0.5, 0.5, 0.1161], ["Ga", 0.6667, 0.8333, 0.1161], ["Ga", 0.5, 0.0, 0.1161], ["Ga", 0.6667, 0.3333, 0.1161], ["Ga", 0.8333, 0.6667, 0.1161], ["Ga", 0.8333, 0.1667, 0.1161], ["N", 0.1667, 0.6667, 0.1304], ["N", 0.3333, 1.0, 0.1304], ["N", 0.1667, 0.1667, 0.1304], ["N", 0.3333, 0.5, 0.1304], ["N", 0.5, 0.8333, 0.1304], ["N", 0.5, 0.3333, 0.1304], ["N", 0.6667, 0.6667, 0.1304], ["N", 0.8333, 1.0, 0.1304], ["N", 0.6667, 0.1667, 0.1304], ["N", 0.8333, 0.5, 0.1304], ["N", 0.0, 0.8333, 0.1304], ["N", 1.0, 0.3333, 0.1304], ["Ga", 0.1667, 0.6667, 0.1742], ["Ga", 0.3333, 1.0, 0.1742], ["Ga", 0.1667, 0.1667, 0.1742], ["Ga", 0.3333, 0.5, 0.1742], ["Ga", 0.5, 0.8333, 0.1742], ["Ga", 0.5, 0.3333, 0.1742], ["Ga", 0.6667, 0.6667, 0.1742], ["Ga", 0.8333, 1.0, 0.1742], ["Ga", 0.6667, 0.1667, 0.1742], ["Ga", 0.8333, 0.5, 0.1742], ["Ga", 0.0, 0.8333, 0.1742], ["Ga", 1.0, 0.3333, 0.1742], ["N", 0.0, 0.5, 0.1885], ["N", 0.1667, 0.8333, 0.1885], ["N", 0.0, 0.0, 0.1885], ["N", 0.1667, 0.3333, 0.1885], ["N", 0.3333, 0.6667, 0.1885], ["N", 0.3333, 0.1667, 0.1885], ["N", 0.5, 0.5, 0.1885], ["N", 0.6667, 0.8333, 0.1885], ["N", 0.5, 0.0, 0.1885], ["N", 0.6667, 0.3333, 0.1885], ["N", 0.8333, 0.6667, 0.1885], ["N", 0.8333, 0.1667, 0.1885], ["Ga", 0.0, 0.5, 0.2322], ["Ga", 0.1667, 0.8333, 0.2322], ["Ga", 0.0, 0.0, 0.2322], ["Ga", 0.1667, 0.3333, 0.2322], ["Ga", 0.3333, 0.6667, 0.2322], ["Ga", 0.3333, 0.1667, 0.2322], ["Ga", 0.5, 0.5, 0.2322], ["Ga", 0.6667, 0.8333, 0.2322], ["Ga", 0.5, 0.0, 0.2322], ["Ga", 0.6667, 0.3333, 0.2322], ["Ga", 0.8333, 0.6667, 0.2322], ["Ga", 0.8333, 0.1667, 0.2322], ["N", 0.1667, 0.6667, 0.2465], ["N", 0.3333, 1.0, 0.2465], ["N", 0.1667, 0.1667, 0.2465], ["N", 0.3333, 0.5, 0.2465], ["N", 0.5, 0.8333, 0.2465], ["N", 0.5, 0.3333, 0.2465], ["N", 0.6667, 0.6667, 0.2465], ["N", 0.8333, 1.0, 0.2465], ["N", 0.6667, 0.1667, 0.2465], ["N", 0.8333, 0.5, 0.2465], ["N", 0.0, 0.8333, 0.2465], ["N", 1.0, 0.3333, 0.2465], ["H", 0.3333, 1.0, 0.2694], ["H", 0.1667, 0.1667, 0.2694], ["H", 0.3333, 0.5, 0.2694], ["H", 0.5, 0.8333, 0.2694], ["H", 0.6667, 0.6667, 0.2694], ["H", 0.6667, 0.1667, 0.2694], ["H", 0.8333, 0.5, 0.2694], ["H", 0.0, 0.8333, 0.2694], ["H", 1.0, 0.3333, 0.2694], ["Be", 0.2682, 0.4849, 0.8624], ["O", 0.5935, 0.327, 0.7213], ["O", 0.1458, 0.0176, 0.9103], ["O", 0.0171, 0.8302, 0.7112], ["Y", 0.1487, 0.056, 0.8189], ["Be", 0.3699, 0.4333, 0.6831], ["O", 0.0244, 0.5265, 0.9559], ["O", 0.1632, 0.2549, 0.8011], ["Be", 0.8745, 0.4155, 0.6837], ["O", 0.2842, 0.2842, 0.9085], ["Be", 0.4158, 0.6698, 0.8048], ["O", 0.5812, 0.3352, 0.8251], ["Be", 0.1819, 0.62, 0.9465], ["O", 0.1264, 0.4086, 0.8438], ["O", 0.1883, 0.2183, 0.7423], ["O", 0.8261, 0.1332, 0.9605], ["Y", 0.9147, 0.654, 0.8421], ["O", 0.1075, 0.1393, 0.8623], ["O", 0.9435, 0.9666, 0.6682], ["O", 0.8011, 0.6743, 0.9611], ["Be", 0.5392, 0.8991, 0.8045], ["Y", 0.6467, 0.129, 0.9381], ["Be", 0.7347, 0.0492, 0.844], ["Be", 0.1659, 0.3068, 0.9208], ["Y", 0.5989, 0.2563, 0.8681], ["O", 0.8504, 0.5566, 0.7983], ["Y", 0.9482, 0.9253, 0.8842], ["O", 0.9113, 0.7085, 0.9103], ["O", 0.3376, 0.1328, 0.8611], ["O", 0.3122, 0.6341, 0.8739], ["O", 0.4931, 0.515, 0.9602], ["O", 0.5229, 0.8447, 0.9004], ["O", 0.8127, 0.1402, 0.6705], ["O", 0.214, 0.7638, 0.776], ["O", 0.6571, 0.8575, 0.6693], ["Be", 0.6531, 0.8206, 0.7054], ["O", 0.4861, 0.1458, 0.9106], ["O", 0.762, 0.7014, 0.8652], ["Be", 0.414, 0.0622, 0.7977], ["O", 0.6851, 0.9226, 0.821], ["Y", 0.6296, 0.1666, 0.695], ["O", 0.3918, 0.4619, 0.8605], ["O", 0.1992, 0.8734, 0.6689], ["O", 0.1276, 0.4302, 0.7367], ["O", 0.7991, 0.9684, 0.7166], ["Y", 0.29, 0.9411, 0.9267], ["Be", 0.0702, 0.5192, 0.8489], ["O", 0.6729, 0.4563, 0.8993], ["O", 0.3069, 0.5176, 0.7955], ["Y", 0.5191, 0.616, 0.7523], ["Y", 0.8909, 0.8612, 0.7446], ["Be", 0.3194, 0.9899, 0.8529], ["O", 0.3693, 0.4515, 0.7181], ["O", 0.6785, 0.7022, 0.7183], ["O", 0.3118, 0.6228, 0.9616], ["O", 0.5283, 0.0271, 0.788], ["O", 0.8565, 0.3959, 0.7176], ["Be", 0.1346, 0.8052, 0.6994], ["O", 0.7438, 0.7351, 0.7806], ["Y", 0.5518, 0.6795, 0.8672], ["Y", 0.3707, 0.2039, 0.7316], ["O", 0.2953, 0.9569, 0.8186], ["Be", 0.0763, 0.1569, 0.7687], ["O", 0.3841, 0.0216, 0.7168], ["O", 0.6994, 0.3055, 0.7737], ["O", 0.499, 0.7923, 0.7139], ["Y", 0.4216, 0.4048, 0.8161], ["O", 0.0117, 0.497, 0.667], ["Be", 0.6512, 0.6671, 0.9498], ["Be", 0.8771, 0.0424, 0.9446], ["Be", 0.1485, 0.0731, 0.9429], ["O", 0.3884, 0.1556, 0.6702], ["Be", 0.3506, 0.0014, 0.6799], ["O", 0.044, 0.287, 0.8998], ["O", 0.6487, 0.8072, 0.9593], ["O", 0.4835, 0.9713, 0.6683], ["Be", 0.2337, 0.1589, 0.884], ["Y", 0.1946, 0.5445, 0.6927], ["O", 0.3652, 0.6886, 0.6648], ["Be", 0.9496, 0.837, 0.6805], ["Be", 0.2471, 0.7889, 0.8095], ["O", 0.1442, 0.6735, 0.8354], ["O", 0.8768, 0.1501, 0.8588], ["O", 0.6079, 0.0613, 0.857], ["O", 0.0057, 0.0353, 0.9583], ["Y", 0.3959, 0.8634, 0.7447], ["O", 0.0356, 0.9998, 0.777], ["O", 0.5699, 0.4626, 0.7764], ["Y", 0.8842, 0.4829, 0.9146], ["Be", 0.3417, 0.5027, 0.9573], ["Be", 0.9462, 0.7488, 0.9441], ["O", 0.2234, 0.3777, 0.669], ["O", 0.729, 0.3647, 0.6671], ["Be", 0.6444, 0.1453, 0.768], ["Be", 0.2934, 0.7408, 0.852], ["Be", 0.8093, 0.0865, 0.7375], ["O", 0.3946, 0.7853, 0.8232], ["O", 0.8059, 0.5684, 0.7444], ["Be", 0.2198, 0.3613, 0.7331], ["O", 0.9712, 0.4145, 0.7817], ["Be", 0.8371, 0.4131, 0.7907], ["Be", 0.4906, 0.8257, 0.6782], ["O", 0.099, 0.8262, 0.9587], ["O", 0.6415, 0.681, 0.9143], ["Be", 0.7429, 0.6305, 0.8982], ["O", 0.0307, 0.8733, 0.8455], ["Y", 0.6927, 0.5337, 0.6954], ["O", 0.1837, 0.7156, 0.7167], ["O", 0.5082, 0.7813, 0.7773], ["Be", 0.9987, 0.3311, 0.7571], ["O", 0.5098, 0.4871, 0.6675], ["O", 0.4113, 0.1847, 0.7816], ["O", 0.2972, 0.1352, 0.9584], ["O", 0.8051, 0.9706, 0.9148], ["O", 0.8594, 0.6883, 0.6667], ["Be", 0.8229, 0.0044, 0.6801], ["Be", 0.5723, 0.3215, 0.7892], ["Be", 0.6711, 0.7834, 0.8046], ["O", 0.6735, 0.0963, 0.7386], ["Be", 0.8856, 0.221, 0.8899], ["Be", 0.3498, 0.7379, 0.9006], ["O", 0.343, 0.886, 0.8733], ["Be", 0.6588, 0.8374, 0.9233], ["Y", 0.4802, 0.3275, 0.9312], ["O", 0.2038, 0.3575, 0.9558], ["O", 0.937, 0.1717, 0.7576], ["Y", 0.0319, 0.6037, 0.7531], ["Be", 0.7418, 0.5823, 0.7767], ["Be", 0.7389, 0.3962, 0.7392], ["Be", 0.1708, 0.3946, 0.8089], ["O", 0.2295, 0.7186, 0.9202], ["O", 0.9421, 0.4953, 0.8671], ["O", 0.6611, 0.3198, 0.9578], ["O", 0.455, 0.9724, 0.9601], ["O", 0.7798, 0.2601, 0.9016], ["Be", 0.0446, 0.2375, 0.8631], ["O", 0.5452, 0.6491, 0.819], ["Be", 0.506, 0.944, 0.8767]]}, "definitions": "The barrier for holes is the channel's valence edge less the insulator's, and that for electrons is the insulator's conduction edge less the channel's. By our own rule, the glass's valence edge passes over one filled level for every 20 anions, which in oxides usually puts it 0.2 to 0.7 eV under the highest, and with nitrogen can put it further. Its conduction edge passes over up to as many empty levels that are spread over fewer than ten atoms.", "run_times": ["r²SCAN and HSE06 on the channel's crystal (4 atoms): 11 s on 16 vCPUs (Intel Xeon).", "melt, quench and vibrations of the glass with PET-MAD, 6 runs (129 atoms): 2,192 to 3,341 s each on 4 vCPUs (AMD EPYC).", "r²SCAN relaxation of the glass in the DFT code, 6 runs (129 atoms): 73 to 225 s each on 16 vCPUs (AMD EPYC, Intel Xeon).", "levels of the glass in the DFT code, once with HSE06 and twice with dielectric-dependent PBE0, 6 runs (129 atoms): 179 to 435 s each on 16 vCPUs (AMD EPYC, Intel Xeon).", "melt and quench of the insulator on the channel with PET-MAD, 10 runs (306 atoms): 1,515 to 4,765 s each on 16 vCPUs (AMD EPYC).", "r²SCAN relaxation of the stack in the DFT code, 10 runs (396 atoms): 305 to 445 s each on 16 vCPUs (AMD EPYC)."]}